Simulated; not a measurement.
{"formula": "Ac4AuS7", "space_group": "C2/m", "property": "optical response and colour of a metal", "method": {"name": "r²SCAN+rVV10", "program": "dft", "known_error": "In our tests on 21 metals, its reflectance near 633 nm missed the measured one by 4 percentage points in the median, but by 19 to 28 in copper, TiN and AuAl₂, and in an earlier test by 38 in VN."}, "notes": ["The spectrum is that of independent particles, without local fields or spin–orbit coupling. The free electrons' damping isn't calculated, but taken as 0.1 eV. The transitions between bands are smeared by 0.1 eV, and their lifetimes, which would smooth peaks and dips, are left out.", "A reflectance is a flat surface's at normal incidence, and the colour is that of its mirror reflection in daylight. They and ε are means over polarisations. The film is free-standing and has that mean ε, and the sunlight is AM1.5G. The sphere is far smaller than the wavelength, and a value for a range is a mean over photon energy.", "The lowest plasmon is taken as the first energy at which ε₁ rises through zero with an ε₂ under 2, or under 5 if that zero is sharp. The strongest peak of energy loss can lie far higher."], "caution": "Some of these results are doubtful; see the notes after them.", "structure": {"cell": {"a": 15.664, "b": 5.031, "c": 10.784, "beta": 130.14}, "sites": [["Au", "2a", 0, 0, 0], ["Ac", "4i", 0.2731, 0, 0.6669], ["Ac", "4i", 0.413, 0, 0.2147], ["S", "2b", 0, 0.5, 0], ["S", "4i", 0.0724, 0, 0.2723], ["S", "4i", 0.2097, 0, 0.8598], ["S", "4i", 0.36, 0, 0.4459]], "relaxed_in": "r²SCAN+rVV10", "starting_structure": "a calculated one from the Alexandria database"}, "values": {"unscreened_plasma_energy_of_free_electrons_eV": 2.15, "least_unscreened_plasma_energy_over_polarisations_eV": 0.03, "polarisation_of_plasmon_and_onset": "in the direction in which the crystal conducts best", "lowest_plasmon_eV": 1.4, "interband_onset_eV": 2.24, "width_of_clear_window_above_plasmon_eV": 0.84, "reflectance_percent": {"450 nm": 23, "550 nm": 21, "633 nm": 18, "650 nm": 18}, "permittivity_at_633_nm": {"ε1": 6.4, "ε2": 0.46}, "interband_ε2": {"0.5 eV": 0.0, "0.75 eV": 0.0, "1 eV": 0.0, "1.25 eV": 0.0, "1.5 eV": 0.09, "2 eV": 0.43, "3 eV": 2.3, "5 eV": 6.6}, "colour_CIELAB": {"L*": 52, "a*": -1, "b*": -5, "C*": 5}, "sunlight_absorbed_by_an_opaque_piece_percent": 74, "daylight_through_a_10_nm_film_percent": 83, "width_of_hyperbolic_range_eV": 1.05, "absorption_of_a_small_sphere_in_water_um2_per_um3": {"400 to 700 nm": 2.7, "700 to 1350 nm": 7.7}, "mean_interband_ε2_from_800_to_2500_nm": 0.01}, "ground_state": {"method": "r²SCAN+rVV10", "program": "dft", "energy_above_hull_meV_per_atom": 62, "magnetic_order": "none"}, "notes_on_the_results": {"notes": ["The free electrons' plasma energy is 2.15 eV (3.7 along b, 0.1 perpendicular to the ab plane and 0.0 along a). The plasmon is given for light polarised in the direction in which the crystal conducts best. With the transitions between bands, the lowest plasmon lies at 1.40 eV, where that polarisation's ε₁ rises through zero and ε₂, with the free electrons' part, is 0.53.", "Up to 8 eV, the mean ε₂ of the transitions between bands has a local peak of 11 at 6.1 eV. For light polarised in the direction in which the crystal conducts best, the ε₂ of the transitions between bands first reaches 1 at 2.24 eV. It stays under 1 from the plasmon up to 2.24 eV, which is a clear window of 0.84 eV.", "At 633 nm, by axis, ε is 4.0 + 0.61i along b, 6.6 + 0.06i at 16° from a and 8.6 + 0.72i at 24° from c. Depending on the polarisation, the reflectance runs from 11 to 24%, a contrast of 13 points.", "Between 0.5 and 5 eV, a small sphere of it in water absorbs with its most prominent peak at 1.16 eV, where its cross-section for each volume is 47 μm² per μm³ and ε is −3.5 + 0.88i for the polarisation that absorbs most. The sphere's plasmon needs ε₁ near −3.5 and a small ε₂.", "From 0.3 eV, the lowest energy that is looked at, to 1.35 eV the crystal is hyperbolic: ε₁ is negative for one polarisation and positive for another, and in both larger in size than ε₂. The loss matters least at 0.83 eV, where ε is −13 + 2.4i along b and 6.0 + 0.00i at 17° from a. Its upper end is set by the negative ε₁, and just beyond it ε is −0.51 + 0.56i along b.", "Its free electrons move almost only along one direction. Such a metal often opens a gap by a Peierls distortion, which needs a larger cell or less symmetry than the relaxation allows."]}, "run_times": {"this_property": ["r²SCAN+rVV10 single point with independent-particle optics (12 atoms, 192 k-points, 137 empty bands, k·p interpolation between the k-points): 2.2 h on 16 vCPUs (Intel Xeon)."]}}